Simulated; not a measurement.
{"formula": "BaSr2(BO3)2", "space_group": "C2/m", "property": "electric field gradients and quadrupole couplings", "method": {"name": "r²SCAN", "program": "dft", "known_error": "In our tests on 74 crystals, 83 quadrupole couplings of various elements lay typically 10% from the measured ones, and within 25% four times in five, though small ones can be far off."}, "notes": ["The gradients are for atoms at rest. Vzz is the tensor's principal value of largest size. A coupling is the size of eQVzz/h, for the isotope's tabulated quadrupole moment Q (Stone, IAEA, INDC(NDS)-0833, 2021). A site's number counts its element's sites in the structure's order.", "The remaining notes are on the crystal's structure and ground state.", "The gap in r²SCAN is typically 20 to 30% too narrow, by our tests."], "values": {"sites": {"Ba": {"Vzz_1e21_V_per_m2": -26.3, "asymmetry": 0.46, "isotope": "137Ba", "quadrupole_coupling_size_MHz": 150, "highest_NQR_line_MHz": 77.7}, "Sr": {"Vzz_1e21_V_per_m2": 6.29, "asymmetry": 0.02, "isotope": "87Sr", "quadrupole_coupling_size_MHz": 46.4, "highest_NQR_line_MHz": 7.73}, "B": {"Vzz_1e21_V_per_m2": 2.66, "asymmetry": 0.15, "Vzz_axis": "at 89° to its shortest bond (to O)", "isotope": "11B", "quadrupole_coupling_size_MHz": 2.61, "highest_NQR_line_MHz": 1.31}, "O1": {"Vzz_1e21_V_per_m2": -5.37, "asymmetry": 0.28, "isotope": "17O", "quadrupole_coupling_size_MHz": 3.32, "highest_NQR_line_MHz": 0.982}, "O2": {"Vzz_1e21_V_per_m2": -5.31, "asymmetry": 0.75, "isotope": "17O", "quadrupole_coupling_size_MHz": 3.29, "highest_NQR_line_MHz": 0.908}}}, "structure": {"cell": {"a": 9.291, "b": 5.22, "c": 7.218, "beta": 114.16}, "sites": [["Ba", "2a", 0, 0, 0], ["Sr", "4i", 0.1903, 0, 0.6456], ["B", "4i", 0.4722, 0, 0.2818], ["O", "4i", 0.3122, 0, 0.1721], ["O", "8j", 0.057, 0.2728, 0.3331]], "relaxed_in": "r²SCAN", "starting_structure": "a calculated one from the Alexandria database"}, "ground_state": {"method": "r²SCAN", "program": "dft", "energy_above_hull_meV_per_atom": 84, "magnetic_order": "none"}, "notes_on_the_results": {"notes": ["By Löwdin's projections, B's p orbital along the axis of Vzz holds 0.56 electrons, and the two across it 0.65 each on average. These counts move charge from anions to cations, so they compare only between sites with like neighbours, and to about 0.03 electron. In our tests an imbalance of under 0.2 electron followed the gradient poorly."]}, "run_times": {"this_property": ["r²SCAN single point with electric field gradients (11 atoms, 240 k-points): 6 s on 4 vCPUs (AMD EPYC).", "r²SCAN single point (11 atoms, 240 k-points): 16 s on 4 vCPUs (AMD EPYC).", "Together these used 88 vCPU-seconds."]}}